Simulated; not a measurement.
{"formula": "SnSe", "space_group": "Cmcm", "property": "relaxed structure and formation energy", "method": {"name": "r²SCAN+rVV10", "program": "dft", "known_error": "On layered crystals in our tests, it missed measured formation enthalpies by 0.08 eV per atom and volumes by 1.9% on average. Its competing phases and elements may have used any of our builds. Put on one zero, their energies agreed within 0.13 meV per atom in nine of ten, but about one magnetic run in fifty ended in another state."}, "notes": ["A learned potential took the relaxation's first steps, and DFT finished it. No distortion of lower symmetry was looked for, except any that an order of spins or orbitals brings, so the crystal may be unstable against one.", "The values with spin–orbit coupling rest on a further run, with no atom moved. All the others leave it out.", "The hull is built from a list of measured and predicted phases of these elements, in the same method. Most of those were relaxed by a learned potential and then loosely by DFT, which in a few left the potential's cell as it was.", "A crystal with this formula and space group has been made, but this one began from another, predicted structure, and needn't have the same arrangement of atoms.", "The formation energy is relative to grey Sn and trigonal Se."], "caution": "Some of these results are doubtful; see the notes after them.", "values": {"formation_energy_eV_per_atom": -0.35, "energy_above_hull_meV_per_atom": 128, "cohesive_energy_eV_per_atom": 3.43, "band_gap_eV": 0.39, "gap_is_direct": false, "least_direct_gap_eV": 1.03, "density_g_per_cm3": 4.91, "volume_Å3_per_atom": 33.42, "magnetic_order": "none", "formation_energy_with_spin_orbit_eV_per_atom": -0.341, "band_gap_with_spin_orbit_eV": 0.38, "least_direct_gap_with_spin_orbit_eV": 1.0, "dimensions_of_bonding": 2, "is_polar": false, "nearest_neighbours_Å": {"Sn–Se": 2.71}, "neighbours": {"Sn": "4 Se (2 at 2.71 and 2 at 3.03 Å) [SnSe₄, all to one side, with angles of 87, 91 and 170°]", "Se": "4 Sn (2 at 2.71 and 2 at 3.03 Å)"}, "shortest_distances_of_other_pairs_Å": {"Sn–Sn": 3.85}, "lowest_mixture_of_other_formulas": [{"formula": "Sn5Se6", "space_group": "C2/m", "share_of_atoms": 0.917, "formation_energy_eV_per_atom": -0.422, "structure_is_from": "Alexandria"}, {"formula": "Sn", "share_of_atoms": 0.083}], "energy_above_that_mixture_meV_per_atom": 37}, "measured": ["Measured on SnSe (Pnma): band gap 0.86 eV (300 K, indirect).", "Measured on SnSe (Pnma): band gap 0.9 eV (indirect).", "Measured on SnSe (orthorhombic distorted rocksalt): band gap 0.9 eV.", "Measured on SnSe (Pnma): cohesive energy 619 kJ/mol (heats of formation).", "Measured on SnSe (Pnma): density 6.18 g/cm³ (theoretical (fully dense) density).", "Measured on SnSe (orthorhombic distorted rock salt, Pnma): density 6.18 g/cm³ (300 K).", "Measured on SnSe (Pnma): density 6.179 g/cm³.", "Measured on SnSe (Pnma): formation enthalpy -89.96 kJ/mol.", "Measured on SnSe (Pnma): formation enthalpy -86.4 kJ/mol.", "Measured on SnSe (Pnma): formation enthalpy -0.448 eV/atom.", "Measured on SnSe (orthorhombic layered Pmcn, Pnma): smallest direct gap 1.05 eV (300 K, polarised white-light reflection/transmission).", "Measured on SnSe (Pnma): smallest direct gap 1.3 eV.", "Measured on SnSe (orthorhombic, Pnma): smallest direct gap 1.2 eV (300 K).", "Measured on SnSe (Fm-3m): volume 27.27 Å³/atom (diffraction)."], "structure": {"cell": {"a": 3.854, "b": 11.49, "c": 6.038}, "sites": [["Sn", "4c", 0, 0.1563, 0.25], ["Se", "4c", 0, 0.8217, 0.25]], "relaxed_in": "r²SCAN+rVV10", "before_relaxation": {"source": "a calculated one from the Materials Project", "space_group": "Cmcm", "cell": {"a": 4.002, "b": 11.198, "c": 6.125}, "sites": [["Sn", "4c", 0, 0.161, 0.25], ["Se", "4c", 0, 0.8314, 0.25]]}}, "notes_on_the_results": {"notes": ["With a gap as narrow as this crystal's, r²SCAN+rVV10 can put the wrong valley lowest, as it does in Ge.", "In a separate calculation of its elastic constants at 0 K, a strain lowered the structure's energy, so it came out mechanically unstable. These values are for it undistorted.", "Through its 4 Se, Sn shares edges with 4 Sn, and corners with 4 Sn (Sn–Se–Sn 91 to 170°).", "The strongest bonds, judged by their lengths, form layers, and the shortest contact between those is Sn–Se at 3.84 Å.", "The crystal lies 128 meV per atom above another structure of this formula, one from the Materials Project in space group Pnma. That structure has a formation energy of −0.478 eV per atom and 27.2 Å³ per atom, and is listed with 8 atoms in its primitive cell. On its own mesh of k-points, that structure's gap is 1.0 eV in r²SCAN+rVV10. The Materials Project or the COD lists a sample in that space group.", "No moments survive from a start with parallel spins.", "The band gap is indirect, from a point near k = (0.1, 1, 0) to a point near k = (0.37, 0, 0). The least direct gap lies at the zone-boundary point k = (0, 1, 0). Here k is in the reciprocal axes of the conventional cell.", "In r²SCAN+rVV10, a gap as narrow as this crystal's is often half the real one, or less."]}, "run_times": {"relaxation_and_ground_state": ["The learned potential PET-MAD, first guess at the structure, which DFT may not use (4 atoms): 12 s on 4 vCPUs (Intel Xeon).", "r²SCAN+rVV10 single point, 2 runs (4 atoms): 4 s (96 k-points) and 5 s (72 k-points, spin-polarised) on 4 vCPUs (AMD EPYC).", "r²SCAN+rVV10 relaxation, 2 runs (4 atoms): 10 s (144 k-points, 9 steps) and 11 s (288 k-points, 5 steps) on 4 vCPUs (AMD EPYC).", "r²SCAN+rVV10 single point with band energies, 3 runs (4 atoms, 162 k-points): from 5 s (bands at 37 k-points) to 7 s (bands at 192 k-points) on 4 vCPUs (AMD EPYC), summing to 17 s.", "r²SCAN+rVV10+SOC single point with band energies (4 atoms, 96 k-points, bands at 14 k-points): 7 s on 4 vCPUs (AMD EPYC).", "Together these used 4.4 vCPU-minutes."]}}